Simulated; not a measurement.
{"molecule": "TiEtCl", "what": "How chloro(ethyl)titanium ionises, takes up an electron and breaks into ions, in the gas", "formula": "C2H5ClTi", "ligands": {"Et": "ethyl"}, "about": "Each species is calculated as one molecule in vacuum, in its lowest form found. Molecules are chosen to fill series, and some have never been made.", "note": "TiEtCl has 1 further Ti–H contact at a bonding distance (2.10 Å).", "series": ["The ions of MEtCl, in the gas", "The ions of TiClX, in the gas", "The ions of TiEtClₙ, in the gas", "Ions by the loss of Et from MEtCl, in the gas", "Ions by the loss of X from TiClX, in the gas", "Ions by the loss of Et from TiEtClₙ, in the gas", "Ions by the loss of Cl from MEtCl, in the gas", "Ions by the loss of Cl from TiClX, in the gas", "Ions by the loss of Cl from TiEtClₙ, in the gas"], "method": {"program": "PySCF 2.15.1, with density fitting. Our own code converges most of its orbitals, by direct minimisation, moves the atoms, and does some of its sums in a faster order.", "structures": "Relaxed in ωB97X-D3(BJ) and def2-TZVP (def2-SVP on C and H past 12 atoms), with core potentials beyond Kr, and with diffuse s and p functions for an anion. Differences of its forces gave the harmonic vibrations. Hirshfeld's charges and spins rest on spherical, spin-restricted Hartree–Fock atoms in their ground configurations, with fractional fillings.", "search": "A neutral's shapes, conformers and spins were searched with the learned potential OrbMol-v2, and then with DFT. Each ion was relaxed in its likely spins, first in def2-SVP, from the neutral's structure, from forms that the potential proposed and, with up to 8 atoms, from stretched and bent ones. It's the lowest form that any start reached, even if its bonds changed. Other isomers weren't searched for, and may lie lower. For TiEtCl⁻, a low form with other bonds that the search had passed over was then tried in ωB97M-V. Whatever its spin, such a further form is given only if, with the shared terms, it's over 0.05 eV below the first in ωB97M-V, and below it in another functional too.", "energies": "Differences of single points on those structures, with all electrons and scalar relativity (X2C), in x2c-TZVPPall with diffuse s, p and d functions (on H, x2c-TZVPall with a diffuse s). Each electronic state is the lowest found in ωB97X-D3(BJ), and the other methods start from it. Open shells are unrestricted, and so is a singlet where that was found to lower it. The main method is ωB97M-V, whose VV10 term is added after convergence, and B2GP-PLYP is a double hybrid. Each species has the spin that is lowest in ωB97M-V, unless all three other functionals put another lower. PBE0, and r²SCAN more so, tend to spread a hole or an extra electron too widely, which makes such ions too stable. An anion counts only if it holds its electron, in ωB97M-V and at its own structure, since the energy of one that doesn't depends on the basis.", "CCSD(T)": "On BHandHLYP's determinant of the same state, in x2c-QZVPPall with diffuse s to f functions (on H, x2c-TZVPPall with diffuse s and p). The empty orbitals are cut to the natural ones with fillings over about 10⁻⁴, and MP2 adds the rest. The valence is correlated, with the outer core of groups 1 to 12 and the filled d shell of groups 13 and 14. It isn't extrapolated to a complete basis.", "shared_terms": "Every method's value includes the same spin–orbit shift, from two-component X2C with Boettger's screening, in a split-valence basis, with 30% exact and 70% non-collinear Slater exchange, whose spin part is scaled where a transition metal's spin would otherwise change. In tests that scaling itself lowered a state by up to 0.14 eV (2% of an ionisation energy), and which states had it isn't recorded. The shift can also miss much of a degenerate level's lowering, which matters most in small radicals of heavy metals. Adiabatic values and thresholds are for 0 K, with the same unscaled zero-point energies. Vertical ones have none. An affinity is positive where the anion lies below the neutral.", "neutrals_whose_search_was_refined_in_PBE0-D3(BJ)_in_dft": ["TiCl", "C2H5", "TiEt"]}, "checks_against_measurements": ["On 24 measured vertical ionisation energies of transition metals' compounds (d⁰ and d¹⁰ halides and oxides, metallocenes and two carbonyls), ωB97M-V is off by a mean of 0.22 eV (2.3%), which passes the limit of 5% that was set beforehand, as do its trends. It had no case like this one, so this counts as unchecked.", "On 23 measured adiabatic ionisation energies of transition metals' compounds (small oxides, carbonyls, Cp compounds and three monofluorides), ωB97M-V is off by a mean of 0.22 eV (2.9%), which passes the limit of 5% that was set beforehand, as do its trends. It had no case like this one, so this counts as unchecked.", "On 36 measured adiabatic electron affinities of transition metals' compounds (mostly oxides and carbonyls, with only two halides), ωB97M-V is off by a mean of 0.20 eV (9.8%), which passes the limit of 12% that was set beforehand, as do its trends. It had no case like this one, so this counts as unchecked.", "On 14 measured vertical detachment energies (two thirds of them of metal halides' closed-shell anions), ωB97M-V is off by a mean of 0.13 eV (2.7%), but that is too few to judge. It gave no value for 1 more. Its mean signed error is -2.0%, and its largest is 0.22 eV. Its differences between related molecules are 17% off, and 5 of the 5 that are clearly not zero have the right sign. The other methods' mean errors are PBE0-D3(BJ) 11.1% on 14, r²SCAN-D4 15.0% on 14, B2GP-PLYP-D3(BJ) 5.4% on 14, CCSD(T) 1.2% on 14.", "On 16 measured thresholds of dissociative ionisation (of halomethanes, three hydrides and three carbonyls), ωB97M-V is off by a mean of 0.25 eV (2.1%), which passes the limit of 3% that was set beforehand, as do its trends. It had no case like this one, so this counts as unchecked.", "Vertical affinities and the other thresholds have no check of their own."], "check_of_the_search": "120 of these molecules, of up to 25 atoms, were drawn at random and calculated again from other starts, with twice the search. Of 63 main-group ones, 59 kept their ionisation energies and adiabatic affinity within 0.05 eV (about 0.5% of an ionisation energy), and in 1 a value changed by over 0.2 eV or only one search found the ion. Of 57 with a transition metal, 54 kept their ionisation energies and adiabatic affinity within 0.05 eV (about 0.5% of an ionisation energy), and in none a value changed by over 0.2 eV or only one search found the ion.", "check_in_a_second_code": "Psi4 1.11 repeated ωB97M-V's single points for 56 small molecules drawn at random, from its own first guess and with no search for the electronic state. Of 99 adiabatic ionisation energies and affinities, 88 agree within 0.02 eV (about 0.2% of an ionisation energy, or 1% of an affinity), and 9 differ by over 0.1 eV. In 8 of those Psi4's total energies are the higher, as they would be if it stopped in a higher state. The median difference is 0.3 meV. ", "doubts": ["Some of these results are doubtful; see the notes after them."], "ionisation": {"vertical_ionisation_energy": {"eV": {"ωB97M-V": 7.08, "PBE0-D3(BJ)": 7.08, "r²SCAN-D4": 7.06, "B2GP-PLYP-D3(BJ)": 7.1, "CCSD(T)": 7.09}, "agreement": "They agree on its sign, and span 0.04 eV (1% of ωB97M-V's).", "of_which_eV": {"spin–orbit": 0.0}}, "adiabatic_ionisation_energy": {"eV": {"ωB97M-V": 6.8, "PBE0-D3(BJ)": 6.78, "r²SCAN-D4": 6.77, "B2GP-PLYP-D3(BJ)": 6.8, "CCSD(T)": 6.79}, "agreement": "They agree on its sign, and span 0.03 eV (0% of ωB97M-V's).", "of_which_eV": {"zero-point": 0.02, "spin–orbit": 0.0}}, "the_ion's_relaxation_from_the_neutral's_structure_in_ωB97M-V_eV": -0.3, "the_orbital_that_is_emptied_in_ωB97M-V": {"percent_on": {"Ti 3d": 93, "beyond the free atoms' filled and partly filled shells": 6}, "rms_radius_Å": 1.0, "without_that_electron_it_is_a": "doublet"}}, "attachment": {"vertical_electron_affinity": {"eV": {"ωB97M-V": 0.6, "PBE0-D3(BJ)": 0.48, "r²SCAN-D4": 0.5, "B2GP-PLYP-D3(BJ)": 0.4, "CCSD(T)": 0.66}, "agreement": "They agree on its sign, and span 0.26 eV (43% of ωB97M-V's).", "of_which_eV": {"spin–orbit": 0.0}}, "adiabatic_electron_affinity": {"the_ion_is": "rearranged", "eV": {"ωB97M-V": 0.67, "PBE0-D3(BJ)": 0.72, "r²SCAN-D4": 0.72, "B2GP-PLYP-D3(BJ)": 0.6, "CCSD(T)": 0.66}, "agreement": "They agree on its sign, and span 0.12 eV (18% of ωB97M-V's).", "of_which_eV": {"zero-point": 0.03, "spin–orbit": 0.0}}, "anion's_vertical_detachment_energy": {"the_ion_is": "rearranged", "eV": {"ωB97M-V": 0.87, "PBE0-D3(BJ)": 0.98, "r²SCAN-D4": 1.03, "B2GP-PLYP-D3(BJ)": 0.81, "CCSD(T)": 0.9}, "agreement": "They agree on its sign, and span 0.22 eV (25% of ωB97M-V's).", "of_which_eV": {"spin–orbit": 0.0}}, "the_ion's_relaxation_from_the_neutral's_structure_in_ωB97M-V_eV": -0.05, "the_extra_electron's_orbital_in_the_relaxed_anion_in_ωB97M-V": {"percent_on": {"Ti 3d": 82, "Ti 4s": 5, "beyond the free atoms' filled and partly filled shells": 9}, "rms_radius_Å": 1.5, "without_that_electron_it_is_a": "triplet"}, "notes": ["TiEtCl⁻ has 1 stretched or broken Ti–H bond (3.25 Å).", "A spectrum is unlikely to show the adiabatic value, since that form is so unlike the neutral, and a barrier may lie between them.", "In ωB97M-V a quartet form of TiEtCl⁻ with the neutral's bonds lies 0.13 eV higher at 0 K, and gives an affinity of 0.54 eV."]}, "breaking": {"a_threshold_is": "The least energy that an electron has to bring, for two parts at rest in their lowest forms. An ion can appear later than that, since no barrier or rate of breaking is calculated, and attachment happens only at the molecule's resonances, which aren't calculated either. A negative threshold means that the step gives out energy. To break a bond into neutrals or an ion pair, an electron usually has to excite the molecule first, which can take several eV more than the energy given. Only the breaks that are listed were calculated, and another, such as one within a ligand or the loss of H2 or HX, may need less.", "breaks": [{"parts": [{"species": "TiCl", "name": "titanium monochloride", "spins": {"TiCl": "quartet", "TiCl⁺": "triplet", "TiCl⁻": "triplet"}, "in_ωB97M-V_eV": {"adiabatic ionisation energy": 6.91, "adiabatic electron affinity": 1.16}}, {"species": "C2H5", "name": "ethyl radical", "spins": {"C2H5": "doublet", "C2H5⁺": "singlet", "C2H5⁻": "singlet"}, "in_ωB97M-V_eV": {"adiabatic ionisation energy": 7.99, "adiabatic electron affinity": -0.24}}], "thresholds": [{"bond dissociation energy at 0 K": "TiEtCl → TiCl + C2H5", "eV": {"ωB97M-V": 2.54, "PBE0-D3(BJ)": 2.46, "r²SCAN-D4": 2.42, "B2GP-PLYP-D3(BJ)": 2.53, "CCSD(T)": 2.7}, "agreement": "They agree on its sign, and span 0.28 eV (11% of ωB97M-V's).", "of_which_eV": {"zero-point": -0.09, "spin–orbit": 0.0}}, {"dissociative ionisation": "e⁻ + TiEtCl → TiCl⁺ + C2H5 + 2 e⁻", "eV": {"ωB97M-V": 9.46, "PBE0-D3(BJ)": 9.52, "r²SCAN-D4": 9.6, "B2GP-PLYP-D3(BJ)": 9.49, "CCSD(T)": 9.7}, "agreement": "They agree on its sign, and span 0.24 eV (3% of ωB97M-V's).", "of_which_eV": {"zero-point": -0.08, "spin–orbit": 0.0}, "dissociation_energy_of_TiEtCl⁺_into_these_in_ωB97M-V_eV": 2.65}, {"dissociative ionisation": "e⁻ + TiEtCl → TiCl + C2H5⁺ + 2 e⁻", "eV": {"ωB97M-V": 10.54, "PBE0-D3(BJ)": 10.62, "r²SCAN-D4": 10.71, "B2GP-PLYP-D3(BJ)": 10.62, "CCSD(T)": 10.79}, "agreement": "They agree on its sign, and span 0.25 eV (2% of ωB97M-V's).", "of_which_eV": {"zero-point": -0.05, "spin–orbit": 0.0}, "dissociation_energy_of_TiEtCl⁺_into_these_in_ωB97M-V_eV": 3.73}, {"dissociative attachment": "e⁻ + TiEtCl → TiCl⁻ + C2H5", "eV": {"ωB97M-V": 1.38, "PBE0-D3(BJ)": 1.48, "r²SCAN-D4": 1.54, "B2GP-PLYP-D3(BJ)": 1.4, "CCSD(T)": 1.41}, "agreement": "They agree on its sign, and span 0.16 eV (12% of ωB97M-V's).", "of_which_eV": {"zero-point": -0.09, "spin–orbit": 0.0}, "dissociation_energy_of_TiEtCl⁻_into_these_in_ωB97M-V_eV": 2.05}, {"dissociative attachment": "e⁻ + TiEtCl → TiCl + C2H5⁻", "eV": {"ωB97M-V": 2.79, "PBE0-D3(BJ)": 2.85, "r²SCAN-D4": 2.86, "B2GP-PLYP-D3(BJ)": 2.87, "CCSD(T)": 2.93}, "agreement": "They agree on its sign, and span 0.14 eV (5% of ωB97M-V's).", "of_which_eV": {"zero-point": -0.13, "spin–orbit": 0.0}, "dissociation_energy_of_TiEtCl⁻_into_these_in_ωB97M-V_eV": 3.46}, {"ion pair": "e⁻ + TiEtCl → TiCl⁻ + C2H5⁺ + e⁻", "eV": {"ωB97M-V": 9.37, "PBE0-D3(BJ)": 9.65, "r²SCAN-D4": 9.82, "B2GP-PLYP-D3(BJ)": 9.48, "CCSD(T)": 9.5}, "agreement": "They agree on its sign, and span 0.45 eV (5% of ωB97M-V's).", "of_which_eV": {"zero-point": -0.06, "spin–orbit": 0.0}}]}, {"parts": [{"species": "TiEt", "name": "ethyltitanium", "spins": {"TiEt": "quartet", "TiEt⁺": "triplet", "TiEt⁻": "triplet"}, "in_ωB97M-V_eV": {"adiabatic ionisation energy, to TiEt⁺ (rearranged)": 5.86, "adiabatic electron affinity": 0.76}, "notes": ["TiEt⁺ has 1 new Ti–C contact at a bonding distance (2.41 Å) and 1 new Ti–H contact at a bonding distance (2.01 Å).", "In the search's def2-SVP, the lowest form with the neutral's bonds is a quintet 1.5 eV higher, which may not be a minimum."]}, {"species": "Cl", "name": "chlorine atom", "spins": {"Cl": "doublet", "Cl⁺": "triplet", "Cl⁻": "singlet"}, "in_ωB97M-V_eV": {"adiabatic ionisation energy": 12.99, "adiabatic electron affinity": 3.59}}], "thresholds": [{"bond dissociation energy at 0 K": "TiEtCl → TiEt + Cl", "eV": {"ωB97M-V": 5.06, "PBE0-D3(BJ)": 4.96, "r²SCAN-D4": 5.06, "B2GP-PLYP-D3(BJ)": 5.06, "CCSD(T)": 5.16}, "agreement": "They agree on its sign, and span 0.20 eV (4% of ωB97M-V's).", "of_which_eV": {"zero-point": -0.03, "spin–orbit": -0.04}}, {"dissociative ionisation": "e⁻ + TiEtCl → TiEt⁺ (rearranged) + Cl + 2 e⁻", "eV": {"ωB97M-V": 10.92, "PBE0-D3(BJ)": 10.97, "r²SCAN-D4": 11.16, "B2GP-PLYP-D3(BJ)": 11.0, "CCSD(T)": 11.13}, "agreement": "They agree on its sign, and span 0.24 eV (2% of ωB97M-V's).", "of_which_eV": {"zero-point": -0.02, "spin–orbit": -0.04}, "dissociation_energy_of_TiEtCl⁺_into_these_in_ωB97M-V_eV": 4.12}, {"dissociative ionisation": "e⁻ + TiEtCl → TiEt + Cl⁺ + 2 e⁻", "eV": {"ωB97M-V": 18.05, "PBE0-D3(BJ)": 17.94, "r²SCAN-D4": 18.09, "B2GP-PLYP-D3(BJ)": 17.95, "CCSD(T)": 18.07}, "agreement": "They agree on its sign, and span 0.15 eV (1% of ωB97M-V's).", "of_which_eV": {"zero-point": -0.03, "spin–orbit": -0.01}, "dissociation_energy_of_TiEtCl⁺_into_these_in_ωB97M-V_eV": 11.24}, {"dissociative attachment": "e⁻ + TiEtCl → TiEt⁻ + Cl", "eV": {"ωB97M-V": 4.31, "PBE0-D3(BJ)": 4.39, "r²SCAN-D4": 4.53, "B2GP-PLYP-D3(BJ)": 4.37, "CCSD(T)": 4.27}, "agreement": "They agree on its sign, and span 0.26 eV (6% of ωB97M-V's).", "of_which_eV": {"zero-point": -0.06, "spin–orbit": -0.04}, "dissociation_energy_of_TiEtCl⁻_into_these_in_ωB97M-V_eV": 4.98}, {"dissociative attachment": "e⁻ + TiEtCl → TiEt + Cl⁻", "eV": {"ωB97M-V": 1.48, "PBE0-D3(BJ)": 1.44, "r²SCAN-D4": 1.49, "B2GP-PLYP-D3(BJ)": 1.55, "CCSD(T)": 1.64}, "agreement": "They agree on its sign, and span 0.20 eV (14% of ωB97M-V's).", "of_which_eV": {"zero-point": -0.03, "spin–orbit": 0.0}, "dissociation_energy_of_TiEtCl⁻_into_these_in_ωB97M-V_eV": 2.15}, {"ion pair": "e⁻ + TiEtCl → TiEt⁺ (rearranged) + Cl⁻ + e⁻", "eV": {"ωB97M-V": 7.34, "PBE0-D3(BJ)": 7.45, "r²SCAN-D4": 7.59, "B2GP-PLYP-D3(BJ)": 7.5, "CCSD(T)": 7.61}, "agreement": "They agree on its sign, and span 0.27 eV (4% of ωB97M-V's).", "of_which_eV": {"zero-point": -0.02, "spin–orbit": 0.0}}]}], "notes": ["In ωB97M-V the lowest dissociative ionisation here is e⁻ + TiEtCl → TiCl⁺ + C2H5 + 2 e⁻, at 9.46 eV. It's the lowest in the other methods too.", "In ωB97M-V the lowest dissociative attachment here is e⁻ + TiEtCl → TiCl⁻ + C2H5, at 1.38 eV. Another is lower in PBE0-D3(BJ) and r²SCAN-D4."]}, "structures": [{"species": "TiEtCl", "spin": "triplet", "⟨S²⟩_in_ωB97M-V": 2.01, "spins_relaxed": ["singlet", "triplet"], "electronic_energies_of_other_low_spins_over_this_one_eV": {"singlet": {"ωB97M-V": 0.32, "PBE0-D3(BJ)": 0.37, "r²SCAN-D4": 0.39, "B2GP-PLYP-D3(BJ)": 0.4, "note": "This is a mixture of spins (⟨S²⟩ is 0.98 in ωB97M-V), so the pure singlet's gap may differ much. It's probably about twice as large."}}, "starts_relaxed": {"by the learned potential": 50, "by DFT": 2}, "in_ωB97X-D3(BJ)": {"parts": [{"part": "Ti", "count": 1, "Hirshfeld_charge_e": 0.41, "Hirshfeld_spin": 1.92}, {"part": "Et", "count": 1, "distances_Å": {"Ti–C": 2.099}, "Hirshfeld_charge_e": -0.12, "Hirshfeld_spin": 0.06}, {"part": "Cl", "count": 1, "distances_Å": {"Ti–Cl": 2.265}, "Hirshfeld_charge_e": -0.29, "Hirshfeld_spin": 0.02}], "angles_degrees": {"C–Ti–Cl": [141]}, "zero_point_energy_eV": 1.735, "atoms_Å": "Ti 0.000 0.000 0.000; C -2.389 0.314 0.615; C -1.607 -0.958 0.952; H -2.697 0.887 1.491; H -1.796 1.079 0.017; H -3.259 0.151 -0.022; H -2.018 -1.840 0.460; H -1.549 -1.141 2.024; Cl 2.196 -0.301 -0.468"}}, {"species": "TiEtCl⁺", "spin": "doublet", "⟨S²⟩_in_ωB97M-V": 0.76, "spins_relaxed": ["doublet", "quartet"], "starts_relaxed": {"by the learned potential": 24, "by DFT": 3}, "in_ωB97X-D3(BJ)": {"parts": [{"part": "Ti", "count": 1, "Hirshfeld_charge_e": 0.86, "Hirshfeld_spin": 1.01}, {"part": "Et", "count": 1, "distances_Å": {"Ti–C": 1.992}, "Hirshfeld_charge_e": 0.22, "Hirshfeld_spin": -0.02}, {"part": "Cl", "count": 1, "distances_Å": {"Ti–Cl": 2.161}, "Hirshfeld_charge_e": -0.09, "Hirshfeld_spin": 0.01}], "angles_degrees": {"C–Ti–Cl": [119]}, "zero_point_energy_eV": 1.759, "atoms_Å": "Ti 0.000 0.000 0.000; C -2.241 -0.042 0.817; C -1.645 -1.121 -0.063; H -2.464 -0.382 1.827; H -1.520 0.831 1.012; H -3.098 0.475 0.386; H -2.087 -1.202 -1.060; H -1.537 -2.094 0.416; Cl 1.631 -0.578 1.295"}}, {"species": "TiEtCl⁻", "spin": "quartet", "⟨S²⟩_in_ωB97M-V": 3.76, "spins_relaxed": ["doublet", "quartet"], "electronic_energies_of_other_low_spins_over_this_one_eV": {"doublet": {"ωB97M-V": 0.05, "PBE0-D3(BJ)": 0.15, "r²SCAN-D4": 0.15, "B2GP-PLYP-D3(BJ)": 0.13, "note": "This is a mixture of spins (⟨S²⟩ is 1.14 in ωB97M-V), so the pure doublet's gap may differ much."}}, "starts_relaxed": {"by the learned potential": 40, "by DFT": 5}, "in_ωB97X-D3(BJ)": {"parts": [{"part": "Ti", "count": 1, "Hirshfeld_charge_e": -0.13, "Hirshfeld_spin": 2.85}, {"part": "Et", "count": 1, "distances_Å": {"Ti–C": 2.209}, "Hirshfeld_charge_e": -0.43, "Hirshfeld_spin": 0.1}, {"part": "Cl", "count": 1, "distances_Å": {"Ti–Cl": 2.395}, "Hirshfeld_charge_e": -0.44, "Hirshfeld_spin": 0.05}], "angles_degrees": {"C–Ti–Cl": [134]}, "zero_point_energy_eV": 1.709, "atoms_Å": "Ti 0.000 0.000 0.000; C 2.052 2.319 0.309; C 1.427 1.476 -0.816; H 2.570 1.687 1.043; H 2.786 3.066 -0.035; H 1.286 2.868 0.870; H 2.227 0.968 -1.379; H 0.935 2.143 -1.543; Cl -0.687 -0.625 2.208"}}], "notes_on_the_results": {"doubts": ["The doublet of TiEtCl⁻ lies too close to its quartet to be sure of its spin.", "The lowest state of TiEtCl⁺ at the neutral's structure differs from the neutral's by more than one electron's orbital, so a spectrum's first strong band may be another's.", "In the reference determinant of CCSD(T), TiEtCl⁻ at the neutral's structure is a mixture of spins (⟨S²⟩ is 1.27, against 0.75 for a pure doublet), which makes CCSD(T) and B2GP-PLYP-D3(BJ) less sure."]}, "run_times": ["search over shapes, conformers and spins, with the learned potential OrbMol-v2 (9 atoms): 40 s on 4 vCPUs (AMD EPYC).", "ωB97X-D3(BJ) relaxations of a neutral species, with its vibrations, and its single points in four functionals and with spin–orbit coupling, and its ions at that structure, its Hartree–Fock orbitals and its dipole in small fields, in PySCF, 5 runs (1 to 9 atoms): 20 to 1,935 s each on 4 vCPUs (AMD EPYC, Intel Xeon).", "CCSD(T) in a quadruple-zeta basis, in PySCF, 9 runs (8 to 9 atoms): 89 to 1,090 s each on 8 vCPUs (AMD EPYC).", "search over the ions' shapes, conformers and spins, with the learned potential OrbMol-v2, 3 runs (7 to 9 atoms): 36 to 44 s each on 4 vCPUs (AMD EPYC, Intel Xeon).", "ωB97X-D3(BJ) relaxations of a cation, with its vibrations, and its single points in four functionals and with spin–orbit coupling, in PySCF, 5 runs (1 to 9 atoms): 14 to 823 s each on 4 vCPUs (AMD EPYC).", "ωB97X-D3(BJ) relaxations of an anion, with its vibrations, and its single points in four functionals and with spin–orbit coupling, in PySCF, 6 runs (1 to 9 atoms): 13 to 1,837 s each on 4 vCPUs (AMD EPYC, Intel Xeon).", "CCSD(T) in a quadruple-zeta basis, in PySCF, 9 runs (1 to 7 atoms): 6 to 219 s each on 4 vCPUs (AMD EPYC, Intel Xeon)."]}